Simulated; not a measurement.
{"formula": "YScPd4Al2", "space_group": "P-6m2", "property": "Bader charges", "method": {"name": "r²SCAN, with Bader's analysis of the density", "program": "our DFT code", "known_error": "In our tests on over 100 crystals, our DFT code's and VASP's mean charges of an element differed by 0.01 e in the median, and by about 0.3 e at most, in perchlorates, where our DFT code's match a calculation with all the electrons."}, "notes": ["A Bader charge is not an oxidation state: in a salt it's usually smaller, and in an alloy it also counts how the atoms share the space.", "Our own script averages the atoms' charges, and gives any maximum of the density on a bond between two like atoms of a non-metal or metalloid to those atoms.", "Electrons between the atoms, as in an electride, count as an atom's unless the density has a maximum there."], "values": {"mean_charges_e": {"Y": 1.77, "Sc": 1.66, "Pd": -1.62, "Al": 1.52}, "mean_basin_volumes_Å3": {"Y": 15.1, "Sc": 11.1, "Pd": 24.3, "Al": 9.6}}, "structure": {"cell": {"a": 4.303, "c": 8.899}, "sites": [["Y", "1a", 0, 0, 0], ["Sc", "1d", "1/3", "2/3", 0.5], ["Pd", "2g", 0, 0, 0.3405], ["Pd", "2h", "1/3", "2/3", 0.1783], ["Al", "2i", "2/3", "1/3", 0.2629]], "relaxed_in": "r²SCAN", "starting_structure": "a calculated one from the Open Quantum Materials Database"}, "ground_state": {"method": "r²SCAN", "program": "our DFT code", "energy_above_hull_meV_per_atom": 23, "magnetic_order": "none"}, "run_times": {"this_property": ["Our DFT code, r²SCAN single point with Bader charges (8 atoms, 864 k-points): 24 s on 4 vCPUs (AMD EPYC)."]}}